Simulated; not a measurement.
{"formula": "Sc2Rh2Ga3", "space_group": "C2/m", "property": "relaxed structure and formation energy", "method": {"name": "r²SCAN", "program": "dft", "known_error": "On alloys and other crystals with few anions or none in our tests, it missed measured formation enthalpies by 0.05 eV per atom and volumes by 1.5% on average. Its competing phases and elements may have used any of our builds. Put on one zero, their energies agreed within 0.13 meV per atom in nine of ten, but about one magnetic run in fifty ended in another state."}, "notes": ["A learned potential took the relaxation's first steps, and DFT finished it. No distortion of lower symmetry was looked for, except any that an order of spins or orbitals brings, so the crystal may be unstable against one.", "The hull is built from a list of measured and predicted phases of these elements, in the same method. Most of those were relaxed by a learned potential and then loosely by DFT, which in a few left the potential's cell as it was.", "In our tests the cohesive energies of 22 transition metals missed by 0.4 eV per atom on average, and a compound carries its elements' errors in proportion.", "The states at the Fermi level are averaged over about 0.1 eV.", "A label such as Ga1 counts that element's sites, in the structure's order.", "The formation energy is relative to hcp Sc (ferromagnetic in r²SCAN, unlike the real metal; the moments lower that metal by about 40 meV per Sc atom), fcc Rh and α-Ga.", "Our list of phases has no other structure of this formula, so none was compared."], "structure": {"cell": {"a": 9.286, "b": 4.124, "c": 6.533, "beta": 110.71}, "sites": [["Sc", "4i", 0.3492, 0, 0.2238], ["Rh", "4i", 0.3622, 0, 0.7989], ["Ga", "2a", 0, 0, 0], ["Ga", "4i", 0.1256, 0, 0.4495]], "relaxed_in": "r²SCAN", "before_relaxation": {"source": "a calculated one from the Alexandria database", "space_group": "C2/m", "cell": {"a": 9.322, "b": 4.159, "c": 6.58, "beta": 110.41}, "sites": [["Sc", "4i", 0.3492, 0, 0.2233], ["Rh", "4i", 0.3606, 0, 0.7997], ["Ga", "2a", 0, 0, 0], ["Ga", "4i", 0.1251, 0, 0.4491]]}}, "values": {"formation_energy_eV_per_atom": -0.849, "energy_above_hull_meV_per_atom": 54, "cohesive_energy_eV_per_atom": 4.77, "band_gap_eV": 0.0, "states_at_fermi_level_per_eV_per_atom": 0.46, "unenhanced_sommerfeld_coefficient_mJ_per_K2_per_mol_of_atoms": 1.08, "density_g_per_cm3": 7.17, "volume_Å3_per_atom": 16.72, "magnetic_order": "none", "dimensions_of_bonding": 3, "is_polar": false, "nearest_neighbours_Å": {"Rh–Ga": 2.54, "Sc–Rh": 2.74}, "neighbours": {"Sc": "4 Rh (1 at 2.74, 2 at 2.81 and 1 at 2.82 Å), 8 Ga at 2.92 to 3.21 Å and 2 Sc at 3.52 Å", "Rh": "5 Ga (2 at 2.54, 1 at 2.55 and 2 at 2.65 Å), 4 Sc (1 at 2.74, 2 at 2.81 and 1 at 2.82 Å) and 1 Rh at 2.95 Å", "Ga1": "4 Rh at 2.54 Å, 2 Ga at 2.75 Å and 6 Sc (2 at 3.05 and 4 at 3.13 Å) [distorted icosahedron]", "Ga2": "3 Rh (1 at 2.55 and 2 at 2.65 Å), 4 Ga (1 at 2.64, 1 at 2.75 and 2 at 2.99 Å) and 5 Sc (2 at 2.92, 1 at 2.94 and 2 at 3.21 Å)"}, "lowest_mixture_of_other_formulas": [{"formula": "Sc3RhGa5", "space_group": "P-62m", "share_of_atoms": 0.506, "formation_energy_eV_per_atom": -0.812, "structure_is_by_analogy": true}, {"formula": "ScRh2Ga", "space_group": "Fm-3m", "share_of_atoms": 0.433, "formation_energy_eV_per_atom": -1.038, "structure_is_from": "the Materials Project"}, {"formula": "Sc2Rh3Ga9", "space_group": "C2/c", "share_of_atoms": 0.061, "formation_energy_eV_per_atom": -0.7, "structure_is_from": "Alexandria"}], "energy_above_that_mixture_meV_per_atom": 54}, "notes_on_the_results": {"notes": ["The relaxed crystal is itself among the listed phases, one from Alexandria.", "No lower state came from starting with parallel or opposed spins."]}, "run_times": {"relaxation_and_ground_state": ["The learned potential PET-MAD, first guess at the structure, which DFT may not use (7 atoms): 11 s on 4 vCPUs (AMD EPYC).", "r²SCAN single point, 6 runs (7 atoms): from 10 s (288 k-points, light settings) to 21 s (288 k-points, spin-polarised, light settings) on 4 vCPUs (AMD EPYC), summing to 99 s.", "r²SCAN single point, 5 runs: from 10 s (7 atoms, 800 k-points) to 17 s (14 atoms, 144 k-points, spin-polarised, light settings) on 16 vCPUs (AMD EPYC), summing to 63 s.", "r²SCAN relaxation (7 atoms, 384 k-points, 6 steps): 11 s on 16 vCPUs (AMD EPYC).", "r²SCAN single point with band energies (7 atoms, 400 k-points, bands at 482 k-points): 10 s on 16 vCPUs (AMD EPYC).", "Together these used 30 vCPU-minutes."]}}